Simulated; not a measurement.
{"formula": "Ti5Ru6Sn", "space_group": "Immm", "property": "relaxed structure and formation energy", "method": {"name": "r²SCAN", "program": "dft", "known_error": "On alloys and other crystals with few anions or none in our tests, it missed measured formation enthalpies by 0.05 eV per atom and volumes by 1.5% on average. Its competing phases and elements may have used any of our builds. Put on one zero, their energies agreed within 0.13 meV per atom in nine of ten, but about one magnetic run in fifty ended in another state."}, "notes": ["A learned potential took the relaxation's first steps, and DFT finished it. No distortion of lower symmetry was looked for, except any that an order of spins or orbitals brings, so the crystal may be unstable against one.", "The values with spin–orbit coupling rest on a further run, with no atom moved. All the others leave it out.", "The hull is built from a list of measured and predicted phases of these elements, in the same method. Most of those were relaxed by a learned potential and then loosely by DFT, which in a few left the potential's cell as it was.", "In our tests the cohesive energies of 22 transition metals missed by 0.4 eV per atom on average, and a compound carries its elements' errors in proportion.", "The states at the Fermi level are averaged over about 0.1 eV.", "A label such as Ti1 counts that element's sites, in the structure's order.", "The formation energy is relative to ω-Ti (lower in r²SCAN than its usual form), hcp Ru and grey Sn.", "Our list of phases has no other structure of this formula, so none was compared.", "r²SCAN puts grey tin, the reference for Sn, about 0.1 eV per atom too far below white tin, the metal (against the real difference in Mehl et al., arXiv:2010.07168). So a metal's formation energy can be about 0.1 eV too high for each Sn atom, as our fit to measured intermetallics also finds, with a wide scatter. That changes its energy above the hull only where elemental Sn is a competing phase."], "values": {"formation_energy_eV_per_atom": -0.767, "energy_above_hull_meV_per_atom": 8, "cohesive_energy_eV_per_atom": 6.14, "band_gap_eV": 0.0, "states_at_fermi_level_per_eV_per_atom": 0.12, "unenhanced_sommerfeld_coefficient_mJ_per_K2_per_mol_of_atoms": 0.28, "density_g_per_cm3": 9.05, "volume_Å3_per_atom": 14.74, "magnetic_order": "none", "formation_energy_with_spin_orbit_eV_per_atom": -0.765, "band_gap_with_spin_orbit_eV": 0.0, "states_at_fermi_level_with_spin_orbit_per_eV_per_atom": 0.12, "dimensions_of_bonding": 3, "is_polar": false, "nearest_neighbours_Å": {"Ti–Ru": 2.64, "Ru–Sn": 2.71}, "neighbours": {"Ti1": "8 Ru (4 at 2.64 and 4 at 2.70 Å), 2 Sn at 3.09 Å and 4 Ti at 3.10 Å", "Ti2": "8 Ru (2 at 2.64, 4 at 2.69 and 2 at 2.70 Å), 2 Sn at 3.07 Å and 4 Ti at 3.09 Å", "Ti3": "8 Ru (2 at 2.64, 2 at 2.65 and 4 at 2.66 Å) and 6 Ti (4 at 3.09 and 2 at 3.10 Å)", "Ru1": "6 Ti (2 at 2.64, 2 at 2.65 and 2 at 2.70 Å), 2 Sn at 2.71 Å and 5 Ru (1 at 2.96 and 4 at 3.12 Å)", "Ru2": "7 Ti at 2.64 to 2.70 Å, 1 Sn at 2.73 Å and 6 Ru at 3.02 to 3.16 Å", "Sn": "8 Ru (4 at 2.71 and 4 at 2.73 Å) and 6 Ti (4 at 3.07 and 2 at 3.09 Å)"}, "lowest_mixture_of_other_formulas": [{"formula": "TiRu", "space_group": "Pm-3m", "share_of_atoms": 0.667, "formation_energy_eV_per_atom": -0.839, "structure_is_from": "the Materials Project"}, {"formula": "Ru2TiSn", "space_group": "Fm-3m", "share_of_atoms": 0.333, "formation_energy_eV_per_atom": -0.648, "structure_is_from": "the Materials Project"}], "energy_above_that_mixture_meV_per_atom": 8}, "structure": {"cell": {"a": 4.365, "b": 6.187, "c": 13.102}, "sites": [["Ti", "2a", 0, 0, 0], ["Ti", "4i", 0, 0, 0.3351], ["Ti", "4j", 0.5, 0, 0.1679], ["Ru", "4h", 0, 0.2606, 0.5], ["Ru", "8l", 0, 0.2448, 0.1702], ["Sn", "2d", 0.5, 0, 0.5]], "relaxed_in": "r²SCAN", "before_relaxation": {"source": "a guess, made by putting other elements into another crystal's structure, and relaxing or resizing it with learned potentials", "space_group": "Immm", "cell": {"a": 4.385, "b": 6.203, "c": 13.117}, "sites": [["Ti", "2a", 0, 0, 0], ["Ti", "4i", 0, 0, 0.335], ["Ti", "4j", 0.5, 0, 0.1671], ["Ru", "4h", 0, 0.2591, 0.5], ["Ru", "8l", 0, 0.2454, 0.1699], ["Sn", "2d", 0.5, 0, 0.5]]}}, "notes_on_the_results": {"notes": ["The relaxed crystal is itself among the listed phases, one built by analogy with a form of Ti₅Ru₆Ga.", "No lower state came from starting with parallel spins.", "It has no gap, as the valence and conduction bands overlap, by at least 0.28 eV.", "With spin–orbit coupling it has no gap, as the valence and conduction bands overlap by at least 0.28 eV. Without it there is none, as they overlap by at least 0.28 eV. The two overlaps come from different k-points, so a change in them needn't all be the coupling's."]}, "run_times": {"relaxation_and_ground_state": ["The learned potential PET-MAD, first guess at the structure, which DFT may not use (12 atoms): 9 s on 4 vCPUs (AMD EPYC).", "r²SCAN single point, 5 runs (12 atoms): from 13 s (200 k-points, light settings) to 27 s (480 k-points) on 4 vCPUs (AMD EPYC), summing to 96 s.", "r²SCAN relaxation (12 atoms, 192 k-points, 5 steps): 10 s on 16 vCPUs (AMD EPYC).", "r²SCAN single point with band energies, 2 runs (12 atoms, 243 k-points): 13 s (bands at 220 k-points) and 35 s (bands at 647 k-points) on 16 vCPUs (AMD EPYC).", "r²SCAN single point with band energies, 2 runs (12 atoms, 243 k-points): 17 s (bands at 29 k-points) and 17 s (bands at 15 k-points) on 4 vCPUs (AMD EPYC).", "r²SCAN single point with density of states (12 atoms, 135 k-points, 1,080-point k-mesh for the density of states): 11 s on 16 vCPUs (AMD EPYC).", "r²SCAN+SOC single point with density of states (12 atoms, 135 k-points, 1,080-point k-mesh for the density of states): 35 s on 16 vCPUs (AMD EPYC).", "r²SCAN+SOC single point with band energies (12 atoms, 135 k-points, bands at 11 k-points): 14 s on 16 vCPUs (AMD EPYC).", "Together these used 41 vCPU-minutes."]}}